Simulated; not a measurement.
{"formula": "Li4Sr3Si2N6", "space_group": "C2/m", "property": "elastic stiffness", "method": {"name": "r²SCAN, from the stresses under strains of about 1% with the atoms relaxed, at 0 K", "program": "dft", "known_error": "In our tests of r²SCAN on semiconductors and insulators without moments, the bulk modulus was typically 6% from the measured one (167 crystals), and the shear modulus 4%, mostly too high (57)."}, "notes": ["The constants are the independent ones, in Voigt's notation, with x along a and y in the plane of a and b.", "The first three moduli are a polycrystal's, as Hill's means of Reuss's and Voigt's bounds, and they give the sound speeds and the Debye temperature. The hydrostatic bulk modulus is a single crystal's, in the limit of zero pressure. The minimum conductivity is Cahill's estimate of what vibrations alone would carry in the same solid fully disordered, at high temperature, and isn't the crystal's.", "An elastically stable crystal can still have unstable vibrations.", "The remaining notes are on the crystal's structure and ground state.", "The gap in r²SCAN is typically 20 to 30% too narrow, by our tests."], "structure": {"cell": {"a": 6.116, "b": 9.649, "c": 6.193, "beta": 89.73}, "sites": [["Li", "8j", 0.1382, 0.324, 0.1206], ["Sr", "2a", 0, 0, 0], ["Sr", "4h", 0, 0.1919, 0.5], ["Si", "4i", 0.39, 0, 0.3277], ["N", "4i", 0.3185, 0, 0.6212], ["N", "8j", 0.1991, 0.3499, 0.7956]], "relaxed_in": "r²SCAN", "starting_structure": "a calculated one from the Materials Project"}, "values": {"bulk_modulus_GPa": 98.6, "shear_modulus_GPa": 67.0, "young_modulus_GPa": 164, "poisson_ratio": 0.22, "elastically_stable": true, "elastic_constants_GPa": {"C11": 180, "C12": 66.3, "C13": 63.3, "C22": 167, "C23": 51.9, "C33": 189, "C44": 64.5, "C55": 81.0, "C66": 80.3, "C15": 9.7, "C25": 2.7, "C35": 27.5, "C46": 12.2}, "density_g_per_cm3": 3.91, "hydrostatic_bulk_modulus_GPa": 97.4, "bulk_modulus_bounds_GPa": [97.4, 99.8], "shear_modulus_bounds_GPa": [65.3, 68.8], "universal_anisotropy_index": 0.29, "bulk_over_shear_modulus": 1.47, "young_moduli_along_x_y_z_GPa": [143, 137, 154], "linear_compressibilities_along_x_y_z_per_TPa": [3.06, 3.72, 3.48], "longitudinal_sound_speed_km_per_s": 6.93, "transverse_sound_speed_km_per_s": 4.14, "mean_sound_speed_km_per_s": 4.58, "debye_temperature_K": 593, "minimum_lattice_thermal_conductivity_W_per_m_K": 1.6}, "ground_state": {"method": "r²SCAN", "program": "dft", "energy_above_hull_meV_per_atom": 0, "magnetic_order": "none"}, "run_times": {"this_property": ["r²SCAN relaxation in a fixed cell for the elastic constants, 2 runs (15 atoms, 90 k-points, 5 steps): 7 to 9 s each on 16 vCPUs (AMD EPYC).", "r²SCAN relaxation in a fixed cell for the elastic constants, 7 runs (15 atoms, 90 k-points): from 8 s (1 step) to 80 s (5 steps) on 4 vCPUs, summing to 4.2 min.", "Together these used 21 vCPU-minutes."]}}